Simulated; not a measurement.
{"formula": "RbAs2S4", "space_group": "P-1", "property": "electric field gradients and quadrupole couplings", "method": {"name": "r²SCAN+rVV10", "program": "dft", "known_error": "In our tests on 74 crystals, 83 quadrupole couplings of various elements lay typically 10% from the measured ones, and within 25% four times in five, though small ones can be far off."}, "notes": ["The gradients are for atoms at rest. Vzz is the tensor's principal value of largest size. A coupling is the size of eQVzz/h, for the isotope's tabulated quadrupole moment Q (Stone, IAEA, INDC(NDS)-0833, 2021). A site's number counts its element's sites in the structure's order.", "The remaining notes are on the crystal's structure and ground state.", "The gap in r²SCAN+rVV10 is typically 20 to 30% too narrow, by our tests."], "caution": "Some of these results are doubtful; see the notes after them.", "values": {"sites": {"Rb": {"Vzz_1e21_V_per_m2": 3.5, "asymmetry": 0.93, "isotope": "87Rb", "quadrupole_coupling_size_MHz": 11.3, "highest_NQR_line_MHz": 6.42}, "As1": {"Vzz_1e21_V_per_m2": -18.0, "asymmetry": 0.25, "Vzz_axis": "at 27° to its shortest bond (to S)", "isotope": "75As", "quadrupole_coupling_size_MHz": 136, "highest_NQR_line_MHz": 68.5}, "As2": {"Vzz_1e21_V_per_m2": -19.2, "asymmetry": 0.57, "Vzz_axis": "at 42° to its shortest bond (to S)", "isotope": "75As", "quadrupole_coupling_size_MHz": 144, "highest_NQR_line_MHz": 75.9}, "S1": {"Vzz_1e21_V_per_m2": -16.9, "asymmetry": 0.66, "isotope": "33S", "quadrupole_coupling_size_MHz": 28.4, "highest_NQR_line_MHz": 15.2}, "S2": {"Vzz_1e21_V_per_m2": 14.1, "asymmetry": 0.68, "isotope": "33S", "quadrupole_coupling_size_MHz": 23.7, "highest_NQR_line_MHz": 12.7}, "S3": {"Vzz_1e21_V_per_m2": 23.4, "asymmetry": 0.99, "isotope": "33S", "quadrupole_coupling_size_MHz": 39.3, "highest_NQR_line_MHz": 22.7}, "S4": {"Vzz_1e21_V_per_m2": 14.0, "asymmetry": 0.89, "isotope": "33S", "quadrupole_coupling_size_MHz": 23.5, "highest_NQR_line_MHz": 13.2}}}, "structure": {"cell": {"a": 6.223, "b": 6.363, "c": 9.134, "alpha": 88.96, "beta": 98.71, "gamma": 103.21}, "sites": [["Rb", "2i", 0.1536, 0.3123, 0.4235], ["As", "2i", 0.1747, 0.3504, 0.9432], ["As", "2i", 0.4113, 0.8929, 0.1872], ["S", "2i", 0.0705, 0.8105, 0.2644], ["S", "2i", 0.1551, 0.6925, 0.9055], ["S", "2i", 0.4248, 0.9148, 0.5855], ["S", "2i", 0.4723, 0.4124, 0.7684]], "relaxed_in": "r²SCAN+rVV10", "starting_structure": "a guess, made by putting other elements into another crystal's structure, and relaxing or resizing it with learned potentials"}, "ground_state": {"method": "r²SCAN+rVV10", "program": "dft", "energy_above_hull_meV_per_atom": 4, "magnetic_order": "none"}, "notes_on_the_results": {"notes": ["By Löwdin's projections, As1's p orbital along the axis of Vzz holds 1.02 electrons, and the two across it 0.82 each on average; As2's p orbital along the axis of Vzz holds 1.09 electrons, and the two across it 0.82 each on average. These counts move charge from anions to cations, so they compare only between sites with like neighbours, and to about 0.03 electron. In our tests such counts followed large changes of a gradient, but not always those of about 10%.", "Where the asymmetry is near 1, Vzz's sign and axis say little."]}, "run_times": {"this_property": ["r²SCAN+rVV10 single point with electric field gradients (14 atoms, 120 k-points): 9 s on 16 vCPUs (AMD EPYC).", "r²SCAN+rVV10 single point (14 atoms, 120 k-points): 9 s on 16 vCPUs (AMD EPYC).", "Together these used 4.8 vCPU-minutes."]}}